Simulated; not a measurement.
{"formula": "SrZn3Al2", "space_group": "P6/mmm", "property": "electric field gradients and quadrupole couplings", "method": {"name": "r²SCAN", "program": "dft", "known_error": "In our tests on 74 crystals, 83 quadrupole couplings of various elements lay typically 10% from the measured ones, and within 25% four times in five, though small ones can be far off."}, "notes": ["The gradients are for atoms at rest. Vzz is the tensor's principal value of largest size. A coupling is the size of eQVzz/h, for the isotope's tabulated quadrupole moment Q (Stone, IAEA, INDC(NDS)-0833, 2021)."], "caution": "Some of these results are doubtful; see the notes after them.", "values": {"sites": {"Sr": {"Vzz_1e21_V_per_m2": 2.6, "asymmetry": 0.0, "isotope": "87Sr", "quadrupole_coupling_size_MHz": 19.2, "highest_NQR_line_MHz": 3.2}, "Zn": {"Vzz_1e21_V_per_m2": -1.35, "asymmetry": 0.62, "isotope": "67Zn", "quadrupole_coupling_size_MHz": 4.0, "highest_NQR_line_MHz": 1.13}, "Al": {"Vzz_1e21_V_per_m2": -1.71, "asymmetry": 0.0, "Vzz_axis": "along c", "isotope": "27Al", "quadrupole_coupling_size_MHz": 6.06, "highest_NQR_line_MHz": 1.82}}}, "structure": {"cell": {"a": 5.644, "c": 4.125}, "sites": [["Sr", "1a", 0, 0, 0], ["Zn", "3g", 0.5, 0, 0.5], ["Al", "2c", "1/3", "2/3", 0]], "relaxed_in": "r²SCAN", "starting_structure": "a calculated one from the Alexandria database"}, "ground_state": {"method": "r²SCAN", "program": "dft", "energy_above_hull_meV_per_atom": 105, "magnetic_order": "none"}, "notes_on_the_results": {"notes": ["By Löwdin's projections, Al's p orbital along the axis of Vzz holds 1.09 electrons, and the two across it 0.87 each on average. These counts move charge from anions to cations, so they compare only between sites with like neighbours, and to about 0.03 electron. In our tests such counts followed large changes of a gradient, but not always those of about 10%.", "At Sr and Zn, a coarser mesh of k-points may change the gradient by up to a quarter, or by 0.04 × 10²¹ V/m² where it is small."]}, "run_times": {"this_property": ["r²SCAN single point with electric field gradients (6 atoms, 4,500 k-points): 18 s on 16 vCPUs (Intel Xeon).", "r²SCAN single point with electric field gradients (6 atoms, 1,936 k-points): 14 s on 4 vCPUs (Intel Xeon).", "r²SCAN single point (6 atoms, 972 k-points): 14 s on 4 vCPUs (Intel Xeon).", "Together these used 6.7 vCPU-minutes."]}}